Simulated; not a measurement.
{"formula": "C7H7IO", "space_group": "Pca2_1", "property": "effective masses", "method": {"name": "r²SCAN+rVV10 without spin–orbit coupling or phonons, as the bare bands' conductivity masses, averaged over each edge's carriers at 300 K", "program": "The DFT code and BoltzTraP2 26.3.1"}, "notes": ["A carrier's mass is the harmonic mean over directions.", "The distance to the next band is the least at one k-point, among the states within 0.1 eV of the edge.", "Spin–orbit coupling on its heavy atoms can change the masses markedly.", "Values are capped at 50 mₑ. A heavier mass is only rough, and the interpolation's noise can make it far too light.", "The remaining notes are on the crystal's structure and ground state.", "In a crystal of molecules, the gap in r²SCAN+rVV10 was typically 35 to 45% narrower than by G₀W₀ in our tests."], "structure": {"cell": {"a": 6.177, "b": 7.019, "c": 16.7}, "sites": [["C", "4a", 0.0064, 0.2456, 0], ["C", "4a", 0.0237, 0.3175, 0.1409], ["C", "4a", 0.1157, 0.3265, 0.0647], ["C", "4a", 0.1772, 0.7676, 0.6517], ["C", "4a", 0.1955, 0.8398, 0.5114], ["C", "4a", 0.2118, 0.8452, 0.0868], ["C", "4a", 0.212, 0.3259, 0.4086], ["H", "4a", 0.0549, 0.9111, 0.0952], ["H", "4a", 0.1107, 0.3781, 0.1911], ["H", "4a", 0.0858, 0.2618, 0.4457], ["H", "4a", 0.1774, 0.2993, 0.3457], ["H", "4a", 0.2188, 0.4793, 0.4196], ["H", "4a", 0.224, 0.9038, 0.9603], ["H", "4a", 0.272, 0.3942, 0.0575], ["O", "4a", 0.0835, 0.2394, 0.9239], ["I", "4a", 0.1783, 0.7809, 0.2654]], "relaxed_in": "r²SCAN+rVV10", "starting_structure": "a measured one from the Crystallography Open Database"}, "values": {"electron_mass_mₑ": 3.9, "electron_masses_by_direction_mₑ": {"along a": 2.5, "along b": 2.9, "along c": "over 50"}, "electron_density_of_states_mass_mₑ": 4.8, "effective_density_of_conduction_states_at_300_K_per_cm3": 2.6e+20, "conduction_bottom_at": "Γ", "distance_to_the_next_conduction_band_eV": 0.0, "hole_mass_mₑ": 4.2, "hole_masses_by_direction_mₑ": {"along c": 1.6, "along a": 19, "along b": 20}, "hole_density_of_states_mass_mₑ": 6.5, "effective_density_of_valence_states_at_300_K_per_cm3": 4.2e+20, "valence_top_at": "Γ", "distance_to_the_next_valence_band_eV": 0.0}, "ground_state": {"method": "r²SCAN+rVV10", "program": "dft", "energy_above_hull_meV_per_atom": 215, "magnetic_order": "none"}, "notes_on_the_results": {"notes": ["Electrons, whose edge lies at Γ: 2.48 mₑ along a, 2.88 along b and 63 along c, with a harmonic mean of 3.91. Their density-of-states mass, with all bands and valleys, is 4.80 mₑ. At the edge's own wavevector, the next band lies 0.01 eV higher. Among the states within 0.1 eV of the edge, that vertical distance falls to zero.", "The interpolation failed our checks on a uniform k-mesh of 80 points, so these masses are from one of 210, with any finer points near the band edges."], "on_the_method": {"known_error": "We have no test on crystals of molecules or on bands as narrow as its electrons' and holes', whose masses depend strongly on the functional, and whose real carriers often hop as small polarons."}}, "run_times": {"this_property": ["r²SCAN+rVV10 single point with band energies, 14 runs (64 atoms, 18 k-points): from 8 s (bands at 1 k-point) to 5.6 min (bands at 320 k-points) on 16 vCPUs, summing to 28 min.", "BoltzTraP2, band interpolation and Boltzmann transport (64 atoms, 10 bands, 479 irreducible k-points): 9 s on 4 vCPUs (AMD EPYC).", "BoltzTraP2, band interpolation and Boltzmann transport (64 atoms, 10 bands, 1,749 irreducible k-points): 39 s on 32 vCPUs (AMD EPYC).", "Together these used 7.7 vCPU-hours."]}}